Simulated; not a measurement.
{"formula": "LiCe3S6", "space_group": "Cmc2_1", "property": "magnetic ground state among collinear orders", "method": {"name": "r²SCAN", "program": "dft", "known_error": "On compounds of Ce, Yb and the actinides in our tests, it told rightly whether a magnet has a net moment or is an antiferromagnet in 29 of 41, and gave moments to 30 of 43 that have no magnetic order. Its competing phases and elements may have used any of our builds. Put on one zero, their energies agreed within 0.13 meV per atom in nine of ten, but about one magnetic run in fifty ended in another state."}, "notes": ["The moments are spins alone, and a site's is that within a sphere whose radius is about 0.4 of its atom's shortest bond.", "A label such as Ce2 counts that element's sites, in the structure's order.", "r²SCAN leaves the 4f electron of trivalent Ce at the Fermi level, which can make an insulator a metal. A partly filled 4f shell has several states in r²SCAN, and a calculation can end in one that is up to 0.1 eV per atom above the lowest.", "Beside the open 4f shell of trivalent Ce, Eu or Yb, the gap in r²SCAN usually opens at the 4f levels, and was 4 to 8 times too narrow in our tests on five oxides.", "The moment on Ce is the spin alone, without the orbital moment, which opposes the spin and is usually larger."], "caution": "Some of these results are doubtful; see the notes after them.", "values": {"magnetic_order": "antiferromagnetic", "kind_of_order_is_decided_in_this_method": false, "net_moment_μB_per_formula_unit": 0.0, "site_moments_μB": {"Ce2": [0.56, -0.56]}, "list_of_orders": [{"order": "the ground state's order (spins opposed in none of the Ce2–Ce2 pairs at 3.87 Å, all at 4.35 Å, all at 5.31 Å, all at 5.82 Å and none at 6.79 Å)", "energy_meV_per_magnetic_atom": -0.7}, {"order": "spins opposed in none of the Ce2–Ce2 pairs at 3.87 Å, all at 4.35 Å, none at 5.31 Å, all at 5.82 Å and all at 6.79 Å", "energy_meV_per_magnetic_atom": -0.7}, {"order": "spins opposed in none of the Ce2–Ce2 pairs at 3.87 Å, half at 4.35 Å, half at 5.31 Å, half at 5.82 Å and all at 6.79 Å", "energy_meV_per_magnetic_atom": -0.4}, {"order": "spins opposed in none of the Ce2–Ce2 pairs at 3.87 Å, half at 4.35 Å, half at 5.31 Å, half at 5.82 Å and none at 6.79 Å", "energy_meV_per_magnetic_atom": -0.3}, {"order": "parallel spins", "energy_meV_per_magnetic_atom": 0}]}, "structure": {"cell": {"a": 10.753, "b": 13.24, "c": 6.688}, "sites": [["Li", "4a", 0, 0.1909, 0], ["Ce", "4a", 0, 0.3914, 0.3789], ["Ce", "8b", 0.1799, 0.1048, 0.4681], ["S", "4a", 0, 0.0276, 0.183], ["S", "4a", 0, 0.2289, 0.6345], ["S", "8b", 0.1599, 0.4723, 0.6709], ["S", "8b", 0.1683, 0.2693, 0.1956]], "relaxed_in": "r²SCAN", "starting_structure": "a calculated one from the Alexandria database"}, "ground_state": {"method": "r²SCAN", "program": "dft", "energy_above_hull_meV_per_atom": 26}, "notes_on_the_results": {"notes": ["By their coarse meshes of k-points, the list's energies can be several meV off.", "The lowest orders that were compared lie within 1 meV per magnetic atom of each other, so in this method the crystal would order only below about 10 K, if at all, unless other pairs of spins couple more strongly.", "The magnetic order is undecided, since the lowest states are too close to rank with confidence. One of them has a net moment of 1.0 μB per formula unit, and the values are for another. Spins are parallel out to 3.87 Å, and opposed in all of the Ce2–Ce2 pairs at 4.35 Å and in all at 5.31 Å. The spins form alternating (001) layers, 3.3 Å apart. The pairs that S bridges at over 140° are Ce–S–Ce at 5.31 Å (142°) and 5.82 Å (163°), all opposed.", "This is the lowest state found from 15 collinear starts. The list's distances and energies, per magnetic atom, are from rougher runs with fewer k-points, on the structure relaxed from parallel spins. With the full k-points, and relaxed only where that promised a gain, this state lies 0.7 meV per magnetic atom below parallel spins. Relaxing this order promised next to no gain, so its structure is the one to which the parallel start relaxed. The list leaves out further states, from −0.1 up. The atoms that count as magnetic here are 2/3 of the Ce."]}}